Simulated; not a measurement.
{"formula": "VMnIrGa", "space_group": "I-4m2", "property": "electric field gradients and quadrupole couplings", "method": {"name": "r²SCAN", "program": "dft", "known_error": "These runs use the DFT code's usual PAW data, as the ground state did."}, "notes": ["The gradients are for atoms at rest. Vzz is the tensor's principal value of largest size. A coupling is the size of eQVzz/h, for the isotope's tabulated quadrupole moment Q (Stone, IAEA, INDC(NDS)-0833, 2021).", "Spin–orbit coupling is left out, which can move the gradients at and beside Ir. In our tests it moved some heavy elements' by next to nothing, and Bi's in Bi₂Se₃ by over half.", "The gradients are those of the magnetic state, whose order, uneven filling of the orbitals or slight distortion can give a site a gradient or an asymmetry that the structure's symmetry forbids. Where it makes a site's atoms differ, the largest is given. An NQR line leaves out the hyperfine field of that order, which would split it.", "The remaining notes are on the crystal's structure and ground state.", "r²SCAN can give a metal moments that are too large, or that the real one lacks, and can choose the wrong order."], "caution": "Some of these results are doubtful; see the notes after them.", "structure": {"cell": {"a": 3.843, "c": 7.437}, "sites": [["V", "2a", 0, 0, 0], ["Mn", "2c", 0, 0.5, 0.25], ["Ir", "2d", 0, 0.5, 0.75], ["Ga", "2b", 0, 0, 0.5]], "relaxed_in": "r²SCAN", "starting_structure": "a calculated one from the Open Quantum Materials Database"}, "values": {"sites": {"V": {"Vzz_1e21_V_per_m2": -1.38, "asymmetry": 0.0, "isotope": "51V", "quadrupole_coupling_size_MHz": 1.74, "highest_NQR_line_MHz": 0.373}, "Mn": {"Vzz_1e21_V_per_m2": 0.46, "asymmetry": 0.0, "isotope": "55Mn", "quadrupole_coupling_size_MHz": 3.7, "highest_NQR_line_MHz": 1.11}, "Ir": {"Vzz_1e21_V_per_m2": -0.16, "asymmetry": 0.0, "Vzz_axis": "along c", "isotope": "191Ir", "quadrupole_coupling_size_MHz": 3.23, "highest_NQR_line_MHz": 1.62}, "Ga": {"Vzz_1e21_V_per_m2": 1.2, "asymmetry": 0.0, "isotope": "69Ga", "quadrupole_coupling_size_MHz": 4.95, "highest_NQR_line_MHz": 2.48}}}, "ground_state": {"method": "r²SCAN", "program": "dft", "energy_above_hull_meV_per_atom": 40, "magnetic_order": "ferrimagnetic"}, "notes_on_the_results": {"notes": ["At Ir, a coarser mesh of k-points changes the gradient by 14%.", "By Löwdin's projections in the DFT code, Ir's d orbitals hold 8.06 electrons, and dxy + dx²−y² − (dxz + dyz)/2 − dz² is +0.05, with z along the axis of Vzz. These counts move charge from anions to cations, so they compare only between sites with like neighbours, and to about 0.03 electron. A positive imbalance makes Vzz more positive, but uneven p orbitals, which aren't counted, often outweigh it.", "The gradient at Ir is less sure than the known error says.", "At V, Mn and Ga, a coarser mesh of k-points may change the gradient by up to a quarter, or by 0.04 × 10²¹ V/m² where it is small.", "The remaining notes are on the crystal's structure and ground state.", "The crystal's relaxation began in space group F-43m with 4 atoms in the primitive cell, and didn't keep that symmetry."]}, "run_times": {"this_property": ["r²SCAN single point with electric field gradients (8 atoms, 3,584 k-points, spin-polarised): 63 s on 16 vCPUs (Intel Xeon).", "r²SCAN single point with electric field gradients on a coarser k-mesh as a check (8 atoms, 1,690 k-points, spin-polarised): 1.9 min on 4 vCPUs (Intel Xeon).", "r²SCAN single point (8 atoms, 2,048 k-points, spin-polarised): 86 s on 16 vCPUs (AMD EPYC).", "Together these used 47 vCPU-minutes."]}}